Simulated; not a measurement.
{"formula": "LiI", "space_group": "Fm-3m", "property": "a first look at the phonon spectrum and its stability", "method": {"name": "harmonic phonons in a learned potential, starting from the crystal as relaxed in r²SCAN+rVV10", "program": "the learned potential PET-OMat", "settings": {"potential": "PET-OMat"}, "run_in": "PET-OMat", "by_quantity": ["standard entropy: PET-OMat, harmonic, on a structure that the potential relaxed and DFT didn't, at 298 K", "heat capacity: PET-OMat, harmonic, at constant volume, on a structure that the potential relaxed and DFT didn't, at 298 K", "highest phonon at Γ without LO–TO splitting: PET-OMat, harmonic, on a structure that the potential relaxed and DFT didn't"], "in_general": "The potential, and not DFT, relaxes the crystal. Force constants come from moving each atom in a supercell. A potential has no electric fields or spins, so the LO–TO splitting is missing. In PET-MAD, 14 of 217 non-magnetic crystals known at room temperature have imaginary modes, and nine in ten of the stable ones' entropies lie within 8% of measured ones (CRC Handbook; Robie and Hemingway, 1995). The potential gives the forces, and no DFT is run. Our own scripts relax the crystal, and find the force constants and frequencies at the calculated wavevectors. phonopy interpolates, and the scripts sum over its modes."}, "notes": ["Dispersion: every mode's frequency in cm⁻¹ along three lines from Γ, in the reciprocal axes of the conventional cell, up to the wave that doubles the primitive cell. A point with * is interpolated."], "values": {"has_no_imaginary_phonon_by_a_learned_potential": true, "lowest_optical_phonon_at_Γ_(negative_if_imaginary)_by_a_learned_potential_in_cm⁻¹": 121, "highest_phonon_at_Γ_without_the_LO_shift_by_a_learned_potential_in_cm⁻¹": 121, "lowest_phonon_among_the_waves_that_double_the_cell_(negative_if_imaginary)_by_a_learned_potential_in_cm⁻¹": 44, "most_imaginary_phonon_(negative_or_0_if_there_is_none)_by_a_learned_potential_in_cm⁻¹": 0, "top_of_the_phonon_spectrum_by_a_learned_potential_in_cm⁻¹": 297, "mean_phonon_frequency_by_a_learned_potential_in_cm⁻¹": 113, "ratio_of_the_lowest_phonon_gap's_upper_edge_to_its_lower_(1_if_there_is_no_gap)_by_a_learned_potential": 1.33, "zero-point_energy_by_a_learned_potential_in_meV_per_atom": 21.1, "vibrational_entropy_at_298_K_by_a_learned_potential_in_J/(K·mol_of_atoms)": 44.4, "harmonic_heat_capacity_at_298_K_by_a_learned_potential_in_J/(K·mol_of_atoms)": 24.2}, "structure": {"cell": {"a": 5.964}, "sites": [["Li", "4a", 0, 0, 0], ["I", "4b", 0.5, 0.5, 0.5]], "relaxed_in": "r²SCAN+rVV10", "starting_structure": "a measured one from the Crystallography Open Database"}, "notes_on_the_results": {"notes": ["Harmonic phonons in the learned potential PET-OMat, which learned PBE, from moving each atom in a supercell at least 20 Å across. The potential itself relaxed the crystal, to 27.23 Å³ per atom, and every value here is for that structure, which DFT didn't relax. The potential has no electric fields, so a polar insulator's LO–TO splitting is missing, and the top of its spectrum may be too low.", "Stability: no mode is imaginary at the wavevectors that were calculated, and the interpolation finds none between them, though it can miss a weak instability to a uniform strain.", "At Γ the optical modes are at 121 (×3) cm⁻¹. The whole spectrum's top is 297 cm⁻¹.", "On the zone's boundary, where a wave doubles the cell, the lowest mode at each point is 44 cm⁻¹ at L and 55 cm⁻¹ at X. The softest has 100% of its kinetic energy on I, and moves the atoms mostly across the wavevector. I moves furthest.", "Branches, with each element's share of their kinetic energy: 3 from 0 to 91 cm⁻¹ (98% I); 3 from 121 to 297 cm⁻¹ (98% Li). The gap between them is 30 cm⁻¹ wide, and the frequency of its upper edge is 1.33 times that of its lower edge.", "The mean frequency is 113 cm⁻¹. By element it is 165 for Li and 62 for I. At 298 K the root-mean-square displacement along one axis is 0.227 Å for Li and 0.145 Å for I.", "The zero-point energy is 21.1 meV per atom, and the vibrational free energy, with it, is −58 meV per atom at 298 K, −226 at 600 K and −510 at 1000 K. At 298 K the entropy is 44.4 and the heat capacity at constant volume 24.2 J/(K·mol of atoms), which is 97% of 3R. These leave out anharmonicity, thermal expansion and any part of the electrons or spins.", "Along (ζ, 0, 0), ζ = 0: 0 (×3), 121 (×3); ζ = 1/4*: 27 (×2), 37, 131 (×2), 213; ζ = 1/2: 43 (×2), 68, 127 (×2), 212; ζ = 3/4*: 52 (×2), 83, 123 (×2), 156; ζ = 1: 55 (×2), 82, 125 (×2), 131.", "Along (ζ, ζ, 0), ζ = 0: as above; ζ = 1/4: 27, 35, 54, 126, 135, 262; ζ = 1/2: 45, 62, 80, 133, 151, 245; ζ = 3/4: 55, 73, 77, 132, 137, 183; ζ = 1: 55 (×2), 82, 125 (×2), 131.", "Along (ζ, ζ, ζ), ζ = 0: as above; ζ = 1/8*: 21 (×2), 37, 129 (×2), 212; ζ = 1/4*: 35 (×2), 65, 142 (×2), 278; ζ = 3/8*: 42 (×2), 85, 151 (×2), 289; ζ = 1/2: 44 (×2), 91, 155 (×2), 297."]}, "run_times": {"this_calculation": ["The learned potential PET-OMat, relaxation, and finite-displacement phonons in a supercell (256 atoms, 12 displacements): 14 s on 4 vCPUs (AMD EPYC).", "phonopy, phonon spectrum and thermal properties from given force constants (2 atoms): 3 s on 4 vCPUs (AMD EPYC).", "phonopy, phonon dispersion from given force constants (2 atoms): 3 s on 4 vCPUs (AMD EPYC).", "Together these used 80 vCPU-seconds."]}}